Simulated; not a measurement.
{"formula": "Li2Mg2NiRhIn2", "space_group": "P-4m2", "property": "electric field gradients and quadrupole couplings", "method": {"name": "r²SCAN", "program": "dft", "known_error": "In our tests on 74 crystals, 83 quadrupole couplings of various elements lay typically 10% from the measured ones, and within 25% four times in five, though small ones can be far off."}, "notes": ["The gradients are for atoms at rest. Vzz is the tensor's principal value of largest size. A coupling is the size of eQVzz/h, for the isotope's tabulated quadrupole moment Q (Stone, IAEA, INDC(NDS)-0833, 2021). A site's number counts its element's sites in the structure's order.", "Spin–orbit coupling is left out, which can move the gradients at and beside In. In our tests it moved some heavy elements' by next to nothing, and Bi's in Bi₂Se₃ by over half."], "caution": "Some of these results are doubtful; see the notes after them.", "values": {"sites": {"Li1": {"Vzz_1e21_V_per_m2": -0.04, "asymmetry": 0.0, "isotope": "7Li", "quadrupole_coupling_size_MHz": 0.039, "highest_NQR_line_MHz": 0.019}, "Li2": {"Vzz_1e21_V_per_m2": 0.04}, "Mg": {"Vzz_1e21_V_per_m2": 0.34, "asymmetry": 0.94, "isotope": "25Mg", "quadrupole_coupling_size_MHz": 1.64, "highest_NQR_line_MHz": 0.439}, "Ni": {"Vzz_1e21_V_per_m2": null}, "Rh": {"Vzz_1e21_V_per_m2": -0.6, "asymmetry": 0.0}, "In": {"Vzz_1e21_V_per_m2": 1.59, "asymmetry": 0.86, "Vzz_axis": "at right angles to c", "isotope": "115In", "quadrupole_coupling_size_MHz": 29.7, "highest_NQR_line_MHz": 4.64}}}, "structure": {"cell": {"a": 4.48, "c": 6.355}, "sites": [["Li", "1a", 0, 0, 0], ["Li", "1c", 0.5, 0.5, 0.5], ["Mg", "2g", 0, 0.5, 0.2499], ["Ni", "1b", 0.5, 0.5, 0], ["Rh", "1d", 0, 0, 0.5], ["In", "2g", 0, 0.5, 0.7564]], "relaxed_in": "r²SCAN", "starting_structure": "a calculated one from the Open Quantum Materials Database"}, "ground_state": {"method": "r²SCAN", "program": "dft", "energy_above_hull_meV_per_atom": 5, "magnetic_order": "none"}, "notes_on_the_results": {"notes": ["In 10²¹ V/m², Vzz comes out as +0.13 (asymmetry 0.00) at Ni. That isn't given as a value, since it changes much with the k-points.", "By Löwdin's projections, In's p orbital along the axis of Vzz holds 1.02 electrons, and the two across it 1.01 each on average. These counts move charge from anions to cations, so they compare only between sites with like neighbours, and to about 0.03 electron. In our tests an imbalance of under 0.2 electron followed the gradient poorly.", "At Li1, Li2, Mg and Rh, a coarser mesh of k-points may change the gradient by up to a quarter, or by 0.04 × 10²¹ V/m² where it is small.", "At Li2 the asymmetry comes out as 0.00, and 7Li's coupling and highest NQR line as 0.034 and 0.017 MHz. Only Vzz is given as a value, and it shows only that the gradient is near zero, since in a metal so small a one may be mostly the k-mesh's noise.", "Where the asymmetry is near 1, Vzz's sign and axis say little."]}, "run_times": {"this_property": ["r²SCAN single point with electric field gradients (8 atoms, 2,916 k-points): 27 s on 16 vCPUs (Intel Xeon).", "r²SCAN single point with electric field gradients (8 atoms, 1,372 k-points): 21 s on 4 vCPUs (AMD EPYC).", "r²SCAN single point (8 atoms, 720 k-points): 31 s on 4 vCPUs (Intel Xeon).", "Together these used 11 vCPU-minutes."]}}